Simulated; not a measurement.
{"formula": "ErNiGa", "space_group": "Pnma", "property": "electric field gradients and quadrupole couplings", "method": {"name": "r²SCAN", "program": "our DFT code", "known_error": "In our tests on 74 crystals, 83 quadrupole couplings of various elements lay typically 10% from the measured ones, and within 25% four times in five, though small ones can be far off."}, "notes": ["The gradients are for atoms at rest. Vzz is the tensor's principal value of largest size. A coupling is the size of eQVzz/h, for the isotope's tabulated quadrupole moment Q (Stone, IAEA, INDC(NDS)-0833, 2021).", "The gradient at Ni is less sure than the known error says. In our repeats of gradients over 0.3 × 10²¹ V/m² that passed our other checks, our DFT code's and VASP's sizes differed by over a quarter at 17 of 48 sites of Ni and 12 of 44 of Ir, against 4% of all others.", "In our tests on five metals of lanthanides with 4f in the core, each relaxed in both codes, our DFT code's and VASP's gradients at atoms other than the lanthanide and Pt differed by up to a quarter, and small ones and their asymmetries by more.", "Any hyperfine field from the 4f moments of Er is left out.", "The remaining notes are on the crystal's structure and ground state.", "Er is calculated as trivalent, with its 4f electrons held in the core, so their moment and levels are left out. Its PAW file is pslibrary's, regenerated with an added f projector that was set by agreement with VASP."], "caution": "Some of these results are doubtful; see the notes after them.", "structure": {"cell": {"a": 6.76, "b": 4.243, "c": 7.203}, "sites": [["Er", "4c", 0.0175, 0.25, 0.1967], ["Ni", "4c", 0.2915, 0.25, 0.9066], ["Ga", "4c", 0.1779, 0.25, 0.5788]], "relaxed_in": "r²SCAN", "starting_structure": "a calculated one from the Materials Project"}, "values": {"sites": {"Er": {"Vzz_1e21_V_per_m2": null}, "Ni": {"Vzz_1e21_V_per_m2": 4.21, "asymmetry": 0.45, "isotope": "61Ni", "quadrupole_coupling_size_MHz": 16.5, "highest_NQR_line_MHz": 8.52}, "Ga": {"Vzz_1e21_V_per_m2": 5.92, "asymmetry": 0.06, "Vzz_axis": "along a (towards a neighbouring Ni)", "isotope": "69Ga", "quadrupole_coupling_size_MHz": 24.5, "highest_NQR_line_MHz": 12.2}}}, "ground_state": {"method": "r²SCAN", "program": "our DFT code", "energy_above_hull_meV_per_atom": 0, "magnetic_order_without_4f_moments": "none"}, "notes_on_the_results": {"notes": ["In 10²¹ V/m², Vzz comes out as +6.6 (asymmetry 0.67) at Er. That isn't given as a value, since the 4f electrons are frozen as a round shell, which leaves out their own gradient.", "Among the atoms of Ga, Vzz lies along 2 different directions.", "By Löwdin's projections, Ga's p orbital along the axis of Vzz holds 0.82 electrons, and the two across it 0.90 each on average. These counts move charge from anions to cations, so they compare only between sites with like neighbours, and to about 0.03 electron. In our tests an imbalance of under 0.2 electron followed the gradient poorly.", "At Ni, a coarser mesh of k-points may change the gradient by up to a quarter, or by 0.04 × 10²¹ V/m² where it is small.", "The remaining notes are on the crystal's structure and ground state.", "Learned potentials relaxed some other structures of this formula and put them higher, and DFT didn't calculate them, so one may still be lower."]}, "run_times": {"this_property": ["Our DFT code, r²SCAN single point with electric field gradients, 2 runs (12 atoms): 18 s (450 k-points) and 23 s (924 k-points) on 16 vCPUs (AMD EPYC).", "Our DFT code, r²SCAN single point (12 atoms, 450 k-points): 19 s on 16 vCPUs (AMD EPYC).", "Together these used 16 vCPU-minutes."]}}